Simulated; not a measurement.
{"formula": "FeRh2O6", "space_group": "P-31m", "property": "orbital make-up of the electronic states", "method": {"name": "r²SCAN+U (U = 2.5 eV on Fe), with Löwdin's projections of the states", "program": "our DFT code", "known_error": "In our tests on eleven compounds of Cr to Ni, VASP's U, which acts on other orbitals than our DFT code's, gave the d states 1 to 9 points more of the valence edge, in one made the lowest empty state another band's, and moved the d states' centre up by up to 0.4 eV and the anion's p down by up to 0.6 in the five where those were compared, while another choice of orbitals often changes a share by 10 to 60% of itself."}, "notes": ["Our DFT code projects the states on free atoms' orbitals, made orthogonal by Löwdin's method, and our own script averages over energy, so counts and shares are approximate.", "A shell's centre is the mean energy of the middle 80% of its filled states, over all its element's atoms, and its marks are the means around their 10% and 90% points. Its count includes its share of the bonds, so a formally empty shell has one too.", "What a shell has below the lowest energy that is counted, as in the 2s bands of N, O and F, is left out, so its count can be short.", "Energies are from the Fermi level, and states are counted down to −12 eV. A shell may have gaps between its marks, so its centre is a mean and needn't be a level. Weight in a distant band can pull a mark far out, and the centre too.", "The U lowers the filled states of the shell that it acts on and raises the empty ones, so these figures depend on its size.", "Densities of states are of both spins, and are converged to about 5%, except beside narrow peaks and in dips. Those at the Fermi level are averaged over about 0.1 eV, so beside a steep edge they take in its tail.", "The rest of the states lies in shells that aren't named, such as most elements' outer s, or in no orbital, as between the atoms. Most metals' empty p shells aren't projected on, so their neighbours' counts and shares take in part of that weight.", "The remaining notes are on the crystal's structure and ground state.", "r²SCAN+U can choose the wrong magnetic order, or give one to a crystal that really has none."], "caution": "The crystal's structure or ground state is in some doubt; see the notes after the results.", "values": {"filled_shells": {"Fe 3d": {"electrons_per_atom": 5.6, "centre_eV": -6.66, "lower_mark_eV": -8.0, "upper_mark_eV": -2.7}, "Rh 4d": {"electrons_per_atom": 6.9, "centre_eV": -3.81, "lower_mark_eV": -7.0, "upper_mark_eV": -0.5}, "O 2p": {"electrons_per_atom": 4.8, "centre_eV": -3.96, "lower_mark_eV": -6.9, "upper_mark_eV": -1.0}}, "states_at_the_fermi_level_per_eV_per_atom": 0.39, "mean_states_per_eV_per_atom_in_ranges_from_the_fermi_level": {"−1.5 to 0 eV": 0.64, "−0.3 to 0 eV": 0.48, "0 to 0.3 eV": 0.42, "0 to 1.5 eV": 0.3}, "shares_at_the_fermi_level_percent": {"O 2p": 50, "Rh 4d": 45, "Fe 3d": 2, "the rest": 3}, "states_at_the_fermi_level_per_eV_per_atom_of_its_element": {"Fe 3d": 0.073, "Rh 4d": 0.79, "O 2p": 0.29}}, "structure": {"cell": {"a": 4.991, "c": 4.325}, "sites": [["Fe", "1a", 0, 0, 0], ["Rh", "2d", "1/3", "2/3", 0.5], ["O", "6k", 0.3435, 0, 0.2512]], "relaxed_in": "r²SCAN+U (U = 2.5 eV on Fe)", "starting_structure": "a calculated one from the Alexandria database"}, "ground_state": {"method": "r²SCAN+U", "program": "our DFT code", "energy_above_hull_meV_per_atom": 137, "magnetic_order": "ferrimagnetic", "kind_of_order_is_decided_in_this_method": false}, "notes_on_the_results": {"notes": ["Within 1.5 eV of the Fermi level the density of states, per eV and atom and averaged over about 0.1 eV, is highest (0.95) at −0.35 eV. It stays above half of that from −2.12 to −0.18 eV, which reaches beyond those 1.5 eV. Unaveraged, it is under 0.002, as in a gap or a very light band, from about +0.83 to +1.03 eV.", "The remaining notes are on the crystal's structure and ground state.", "The magnetic order is undecided, since the lowest states are too close to rank with confidence.", "The Rh ions lie on a symmetry axis and, by a rough count from the net moment, may have their d level partly filled. Uniform strains that split it led to no clearly lower state, but no run started from a Jahn–Teller distortion that alternates from ion to ion. So r²SCAN+U could have missed a gap that needs such a distortion, or an order of the orbitals or charges.", "The electrons with a U may settle in several states, and this is the lowest that a search found in this cell.", "The crystal comes out as a metal with its U, which suits insulators: a U favours moments, and an order of charges or orbitals that would open a gap can be missed.", "The ground state leaves out spin–orbit coupling, which is strong on Rh, and can change or remove the moments, and with them the order and any gap."]}, "run_times": {"this_property": ["Our DFT code, r²SCAN+U single point with density of states (9 atoms, 8×8×8 k-mesh, 15×15×15 k-mesh for the density of states, spin-polarised): 28 s on 16 vCPUs (AMD EPYC)."]}}